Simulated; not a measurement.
{"formula": "CdAl4As4Se", "space_group": "R3m", "property": "lattice thermal conductivity", "of": {"temperature_K": 300}, "method": {"name": "the phonons' Boltzmann equation with three-phonon, four-phonon and isotope scattering, and wave-like tunnelling between branches, on forces from r²SCAN", "program": "The DFT code, phono3py 4.13 and FourPhonon 1.3, with our own scripts for the force constants", "known_error": "In our test of r²SCAN near 300 K on 44 crystals that are bonded in three dimensions, it lay typically 13% above single crystals' measured values and 50% above polycrystals', and one in ten was off by a factor of 2."}, "notes": ["The crystal is taken as perfectly ordered, and any mixing of its elements on one kind of site, as in a solid solution, would usually lower the conductivity, and greatly if their masses differ widely.", "The conductivity is a mean over directions, for the perfect lattice as it is at 0 K, whether or not that survives to this temperature.", "The force constants were fitted to the forces in 142 randomly displaced supercells, with Born charges found by perturbation theory with r²SCAN.", "The strongest bonds set the cubic forces' share, which says little of a loosely held atom.", "The carriers' medians are weighted by the heat that each mode carries, and that of the free path needn't be the product of the other two. These medians follow whichever modes still carry the heat, so more scattering can raise them.", "The carriers' speed along a direction is only its part that way, and the figures that name no direction are of the mean.", "Branches are counted from the lowest at each wavevector.", "The phonons' mesh has 867 wavevectors, and a listed mode's share of the heat is that of all its equivalent wavevectors together. The modes nearest Γ also stand for the longer waves that the mesh misses, so their shares, and those of the lowest frequencies, depend on the mesh. The four-phonon rates are sampled at random, so the lifetime and share of a mode that is scattered mostly that way can be far off.", "Tunnelling between branches is in the conductivity, and is left out of the shares of the heat and of the medians.", "The grains' walls are taken to scatter every phonon. The values by axis within one grain have the bulk crystal's tunnelling.", "An element's sites are numbered in the order in which the structure lists them.", "Wavevectors q are in the reciprocal axes of the conventional cell.", "The remaining notes are on the crystal's structure and ground state.", "The gap in r²SCAN is typically 20 to 30% too narrow, by our tests."], "values": {"conductivity_W_per_m_K": 16, "conductivity_by_axis_W_per_m_K": {"a": 21, "b": 21, "c": 5.5}, "isotopically_pure_conductivity_W_per_m_K": 16, "conductivity_in_100_nm_grains_W_per_m_K": 8.4, "conductivity_by_axis_within_one_100_nm_grain_W_per_m_K": {"a": 12, "b": 12, "c": 1.9}, "frequency_below_which_heat_is_carried_in_100_nm_grains_cm-1": {"50%": 94, "90%": 148}, "percent_of_heat_by_the_lowest_three_branches_in_100_nm_grains": 13, "lattice_thermal_diffusivity_mm2_per_s": 10, "isochoric_heat_capacity_MJ_per_m3_K": 1.56, "heat_carriers": {"median_free_path_nm": 80, "median_speed_km_per_s": 2.4, "median_lifetime_ps": 36, "percent_of_heat_capacity_that_carries_half_the_heat": 3.2}, "heat_carriers_along_the_best_direction": {"median_speed_km_per_s": 1.9, "median_lifetime_ps": 34, "percent_of_heat_capacity_that_carries_half_the_heat": 2.4}, "heat_carriers_along_the_worst_direction": {"median_speed_km_per_s": 1.9, "median_lifetime_ps": 90, "percent_of_heat_capacity_that_carries_half_the_heat": 0.14}, "frequency_below_which_heat_is_carried_cm-1": {"50%": 82, "90%": 126}, "percent_of_heat_by_frequency_cm-1": {"0 to 20": 9, "20 to 40": 11, "40 to 60": 13, "60 to 80": 16, "80 to 100": 23, "100 to 120": 16, "120 to 140": 6, "140 to 160": 2, "over 160": 4}, "percent_of_heat_by_branch": {"1": 8, "2": 10, "3": 5, "4": 12, "5": 14, "6": 9, "7 to 30": 42}, "modes_that_carry_the_most_heat": [{"branch": 2, "at": "q = (1/17, 0, 0)", "equivalent_wavevectors": 6, "frequency_cm-1": 17, "speed_km_per_s": 2.8, "lifetime_ps": 360, "percent_of_heat": 3.5}, {"branch": 1, "at": "q = (1/17, 0, 0)", "equivalent_wavevectors": 6, "frequency_cm-1": 15, "speed_km_per_s": 2.9, "lifetime_ps": 280, "percent_of_heat": 2.7}, {"branch": 3, "at": "q = (1/17, 0, 0)", "equivalent_wavevectors": 6, "frequency_cm-1": 29, "speed_km_per_s": 4.1, "lifetime_ps": 95, "percent_of_heat": 2.0}, {"branch": 5, "at": "q = (0, 0, 1)", "equivalent_wavevectors": 2, "frequency_cm-1": 39, "speed_km_per_s": 5.7, "lifetime_ps": 100, "percent_of_heat": 1.9}, {"branch": 5, "at": "q = (0, 1/17, 1)", "equivalent_wavevectors": 6, "frequency_cm-1": 47, "speed_km_per_s": 4.5, "lifetime_ps": 63, "percent_of_heat": 1.6}, {"branch": 5, "at": "q = (1/17, 0, 1)", "equivalent_wavevectors": 6, "frequency_cm-1": 46, "speed_km_per_s": 4.0, "lifetime_ps": 57, "percent_of_heat": 1.2}, {"branch": 6, "at": "q = (2/17, 0, 0)", "equivalent_wavevectors": 6, "frequency_cm-1": 69, "speed_km_per_s": 4.7, "lifetime_ps": 59, "percent_of_heat": 1.2}, {"branch": 2, "at": "q = (2/17, 0, 0)", "equivalent_wavevectors": 6, "frequency_cm-1": 30, "speed_km_per_s": 2.8, "lifetime_ps": 160, "percent_of_heat": 1.2}], "heat_capacity_weighted_anharmonic_linewidth_percent_of_frequency": 0.63, "cubic_forces_at_classical_thermal_displacements_percent_of_harmonic": 17, "four_phonon_percent_of_heat_carrying_phonons_scattering": 16, "tunnelling_percent_of_conductivity": 1}, "structure": {"cell": {"a": 4.05, "c": 50.354}, "sites": [["Cd", "3a", 0, 0, 0], ["Al", "3a", 0, 0, 0.1964], ["Al", "3a", 0, 0, 0.4], ["Al", "3a", 0, 0, 0.5944], ["Al", "3a", 0, 0, 0.7982], ["As", "3a", 0, 0, 0.0512], ["As", "3a", 0, 0, 0.2455], ["As", "3a", 0, 0, 0.4491], ["As", "3a", 0, 0, 0.8473], ["Se", "3a", 0, 0, 0.642]], "relaxed_in": "r²SCAN", "starting_structure": "a calculated one, made by putting other elements into a structure from the Materials Project or the Crystallography Open Database and relaxing it with the learned potential PET-OMat"}, "ground_state": {"method": "r²SCAN", "program": "dft", "energy_above_hull_meV_per_atom": 11, "magnetic_order": "none"}, "notes_on_the_results": {"notes": ["The conductivity would be 20% higher without four-phonon scattering, and 1% lower in the relaxation-time approximation.", "Our own correction for the longest sound waves, which phono3py's mesh samples poorly, gives 7% of the conductivity.", "By the fitted force constants, the lowest optical mode at Γ is 37 cm⁻¹, moving the atoms mostly perpendicular to c, with 43% of its kinetic energy on Cd, 27% on As (12% on As3) and 21% on Se; and the lowest mode of the waves that double the cell, at q = (0, 0, 3/2), is 23 cm⁻¹, moving the atoms mostly perpendicular to c, with 39% of its kinetic energy on As (18% on As2 and 14% on As4), 28% on Cd, 19% on Se and 15% on Al. Under 40 cm⁻¹ the fit can be off by tens of cm⁻¹, and can hide a weak instability.", "A separate calculation of its harmonic spectrum, by frozen waves, found no imaginary mode at its own wavevectors."]}, "run_times": {"this_property": ["Drawing of randomly displaced supercells: 1 s on 4 vCPUs (Intel Xeon).", "r²SCAN single point, 114 runs: from 20 s (30 atoms, 8 k-points) to 39 s (50 atoms, 4 k-points) on 4 vCPUs (AMD EPYC), summing to 55 min.", "r²SCAN single point, 32 runs: from 9 s (40 atoms, 8 k-points) to 56 s (50 atoms, 24 k-points) on 16 vCPUs (AMD EPYC), summing to 8.2 min.", "r²SCAN DFPT permittivity and Born charges with their ground state (10 atoms, 100 k-points, 675-point k-mesh for the density and further k-points of its own for the field's response): 51 s on 16 vCPUs (AMD EPYC).", "phono3py and FourPhonon, phonon Boltzmann transport with three-phonon scattering and randomly sampled four-phonon processes, after a fit of force constants to given forces (10 atoms, 867 three-phonon q-points): 2.5 min on 16 vCPUs (Intel Xeon).", "Together these used 6.7 vCPU-hours."]}}